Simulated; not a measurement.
{"formula": "TlBeSbCl6", "space_group": "P3", "property": "spin–orbit splittings at the band edges", "method": {"name": "r²SCAN with spin–orbit coupling", "program": "dft", "known_error": "In our tests on 11 semiconductors with no atom heavier than tellurium, r²SCAN's split-off energies were typically 5% under the measured ones (in Carrier and Wei, arXiv:cond-mat/0403409), while its gaps are usually too narrow, and its spin splittings have had only one test against measurement (Sakano et al., arXiv:1205.3005)."}, "notes": ["The bands, and so the gap, were made self-consistent with spin–orbit coupling, with no atom moved.", "Coordinates of k are in the reciprocal axes of the conventional cell.", "The remaining notes are on the crystal's structure and ground state.", "Without spin–orbit coupling, the gap in r²SCAN+rVV10 of a halide of Tl or Pb is typically about 10% too narrow.", "With spin–orbit coupling a gap in r²SCAN+rVV10 is usually too narrow, so it needn't be nearer the real one than the gap without."], "caution": "The crystal's structure or ground state is in some doubt; see the notes after the results.", "values": {"r²SCAN_gap_without_the_coupling_eV": 4.08, "r²SCAN_gap_with_the_coupling_eV": 3.88, "valence_top_at": "near k = (0.08, 0.08, 0)", "conduction_bottom_at": "near k = (0.33, 0.33, 0.12)", "valence_spin_splitting_meV": 17, "valence_spin_splitting_coefficient_α_eV_Å": 0.06, "conduction_spin_splitting_meV": 280}, "structure": {"cell": {"a": 6.83, "c": 6.111}, "sites": [["Tl", "1a", 0, 0, 0], ["Be", "1b", "1/3", "2/3", 0.4014], ["Sb", "1c", "2/3", "1/3", 0.6593], ["Cl", "3d", 0.111, 0.7634, 0.3984], ["Cl", "3d", 0.4632, 0.0063, 0.8853]], "relaxed_in": "r²SCAN+rVV10", "starting_structure": "a calculated one from the Alexandria database"}, "ground_state": {"method": "r²SCAN+rVV10", "program": "dft", "energy_above_hull_meV_per_atom": 56, "magnetic_order": "none"}, "notes_on_the_results": {"notes": ["Without the coupling, neither edge is a threefold level that lies clear of the other bands, so no split-off energy is given.", "Spins at the valence edge: the band's two branches lie 17 meV apart. The edge lies 0.153 Å⁻¹ from Γ, where time reversal makes them meet, and 9.6 meV higher than the band there. Near Γ they part by 2αk, with a linear coefficient α of 0.06 eV Å across [0 0 1] and next to nothing along it. The spins circle round the point at right angles to k, in Rashba's pattern. Their component along any one axis makes up at most 49% of their squared length, with each direction of k weighted by its splitting squared. Rashba's pattern makes up 92% of the spins' squared length, with the same weights.", "Spins at the conduction edge: the band's two branches lie 283 meV apart, with their spins along [0 0 1]. The edge is a valley away from the k-points at which time reversal makes them meet, so it has no linear coefficient. Of such points the band comes nearest to the edge at M, 100 meV higher, near which its branches part by 2αk, with α of 0.54 eV Å roughly along [0 3 1], 0.13 roughly along [3 1 1], and next to nothing at right angles to both.", "The remaining notes are on the crystal's structure and ground state.", "The crystal's relaxation moved far from the starting structure."]}, "run_times": {"this_property": ["r²SCAN single point, 2 runs (9 atoms): 6 s (4×4×4 k-mesh) and 10 s (150 k-points) on 4 vCPUs (Intel Xeon).", "r²SCAN single point with band energies, 2 runs (9 atoms, 4×4×4 k-mesh): 19 s (bands at 34 k-points) and 24 s (bands at 67 k-points) on 4 vCPUs (Intel Xeon).", "r²SCAN+SOC single point with band energies (9 atoms, 4×4×4 k-mesh, with a search for the band edges over many further k-points): 11 s on 16 vCPUs (AMD EPYC).", "Together these used 6.9 vCPU-minutes."]}}